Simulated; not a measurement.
{"formula": "ZnGeN2", "space_group": "Pna2_1", "property": "self-trapping of a carrier as a small polaron", "of": {"carrier": "electron"}, "method": {"name": "r²SCAN supercell at one k-point, searched from several distortions in PBEsol, with the carrier's self-interaction avoided by taking its energy from an orbital of the distorted, neutral cell and its forces from a run with a twentieth of it", "program": "VASP 6.6.1, with our DFT code for the permittivities", "known_error": "In 34 cases in oxides and halides, of which only three were free holes, it agreed with measurement on whether a carrier traps itself."}, "notes": ["A starting distortion around a single atom was calculated for Ge and Zn, and for no other element.", "The remaining notes are on the crystal's structure and ground state.", "The gap in r²SCAN is typically 20 to 30% too narrow, by our tests."], "values": {"trapping_energy_eV": 0.0}, "structure": {"cell": {"a": 5.447, "b": 6.425, "c": 5.187}, "sites": [["Zn", "4a", 0.0837, 0.1245, 0], ["Ge", "4a", 0.0766, 0.6254, 0.0009], ["N", "4a", 0.0661, 0.61, 0.3596], ["N", "4a", 0.0979, 0.1403, 0.393]], "relaxed_in": "r²SCAN", "starting_structure": "a measured one from the Crystallography Open Database"}, "ground_state": {"method": "r²SCAN", "program": "our DFT code", "energy_above_hull_meV_per_atom": 0, "magnetic_order": "none"}, "notes_on_the_results": {"notes": ["The supercell has 64 atoms, and its images lie 9.9 Å apart. In that cell, at one k-point, VASP relaxed three starting distortions with PBEsol, in which none bound the electron, and then the likeliest of them with r²SCAN. In r²SCAN, at that k-point, the undistorted cell's lowest empty orbital is 66% on N, 20% on Ge and 14% on Zn, counting only what lies within spheres about the atoms, which would miss much of it if it is s-like.", "No self-trapped electron was found. From the likeliest starting structure it spread through the cell in both functionals, even when the forces that it exerts on the atoms were artificially increased. So the trapping energy is given as 0. A large polaron, wider than the cell, isn't ruled out."]}, "run_times": {"this_property": ["Our DFT code, r²SCAN single point (16 atoms, 54 k-points): 8 s on 4 vCPUs (AMD EPYC).", "Our DFT code, r²SCAN DFPT Γ-point phonons, permittivity and Born charges with their ground state (16 atoms, 96 k-points, 800-point k-mesh for the field's response in a reduced basis): 14 min on 16 vCPUs (AMD EPYC).", "pydefect, finite-size charge corrections: 2 s on 4 vCPUs (AMD EPYC)."]}}